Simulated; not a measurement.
{"formula": "C13H11ClCuN3", "space_group": "Cmc2_1", "property": "point defect", "of": {"defect": "Cu vacancy"}, "method": {"name": "r²SCAN+rVV10 supercell at one k-point, searched from several starting structures in PBEsol, corrected for its size, and set against HSE06's band edges", "program": "VASP 6.6.1, with our DFT code for the band edges and the permittivity, and pydefect 0.10.1 for the correction"}, "notes": ["Charges from +3 to −1 were calculated, in a supercell of 116 atoms whose images lie 11.5 Å apart. There, at one mean-value k-point, away from Γ, VASP relaxed eleven defect structures with PBEsol, and then, with r²SCAN+rVV10, the best at each charge that the defect held. A relaxation stops, often at its first step in the second functional, once it is predicted to gain under 4 meV more in the first or 8 meV in the second, and that gain is counted. One that runs out of steps may have up to 50 meV left. The size correction (after Kumagai and Oba) uses a static permittivity of 3.7 to 7.7 by axis.", "The remaining notes are on the crystal's structure and ground state.", "r²SCAN binds monovalent Cu in halides too weakly against divalent Cu and the metal, by 0.3 to 0.5 eV for each Cu atom in our tests against measurement. So it makes the real CuCl, CuBr and CuI unstable, and halides with less Cu too stable.", "r²SCAN+rVV10 puts Cu's and Ag's filled d levels too high, so such a compound's gap is typically 0.6 to 1.1 eV too narrow, and can close."], "caution": "Some of these results are doubtful; see the notes after them.", "values": {"host_band_gap_eV": 2.47, "stable_charges": [0, -1], "further_charges_may_be_stable": true, "transition_levels": [{"charges": "0/-1", "above_valence_band_eV": null, "below_conduction_band_eV": null}], "formation_energy_with_fermi_level_at_valence_band_top_eV": {"0": null, "-1": 1.91}, "formation_energy_with_fermi_level_in_mid_gap_eV": 0.67, "growth_for_these_energies": {"chemical_potentials_from_elements_at_0_K_eV": {"Cu": 0.0}, "in_equilibrium_with": ["the phases into which the crystal would decompose, in its place", "elemental C", "elemental Cu", "solid CH₄ from the Materials Project", "solid NH₃ from the Materials Project"]}}, "structure": {"cell": {"a": 13.833, "b": 11.519, "c": 7.121}, "sites": [["Cu", "4a", 0, 0.1105, 0.0022], ["C", "4a", 0, 0.4906, 0.2332], ["C", "8b", 0.0852, 0.3202, 0.1176], ["C", "8b", 0.0874, 0.4351, 0.196], ["C", "8b", 0.1724, 0.263, 0.0785], ["C", "8b", 0.1789, 0.4867, 0.2321], ["C", "8b", 0.2371, 0.0699, 0.6915], ["C", "8b", 0.2392, 0.1837, 0.6115], ["N", "4a", 0, 0.2661, 0.0797], ["N", "8b", 0.1537, 0.2384, 0.5751], ["H", "4a", 0, 0.4219, 0.7903], ["H", "8b", 0.0964, 0.1861, 0.5489], ["H", "8b", 0.157, 0.3093, 0.4917], ["H", "8b", 0.1699, 0.1766, 0.0172], ["H", "8b", 0.1676, 0.0297, 0.7197], ["H", "8b", 0.1805, 0.4268, 0.7925], ["Cl", "4a", 0, 0.054, 0.3749]], "relaxed_in": "r²SCAN+rVV10", "starting_structure": "a measured one from the Crystallography Open Database"}, "ground_state": {"method": "r²SCAN+rVV10", "program": "our DFT code", "energy_above_hull_meV_per_atom": 166, "magnetic_order": "none"}, "notes_on_the_results": {"notes": ["Aligned by the mean electrostatic potential, HSE06's valence-band top lies 0.72 eV below r²SCAN+rVV10's, and its conduction-band bottom 0.25 eV above r²SCAN+rVV10's, whose gap is 1.51 eV with the supercell's settings. Unless it is said below, a deep level stays put while those edges move, so its depth changes by that edge's shift.", "The level (0/−1) isn't settled: at a charge of 0, no state was found that holds its hole, but with a calculated band mass of 20 free-electron masses that would be bound too tightly for a hydrogen-like model. It isn't known whether the defect can turn positive.", "At a charge of −1, its nearest N (at first 1.87 Å away) moves by under 0.05 Å on average, and its nearest Cl (at first 2.10 Å away) moves about 0.1 Å inwards.", "By these energies the crystal can't form from Cl₂, H₂ and N₂ at 1000 K and 1 bar (−1.20 eV for Cl, −0.71 eV for H and −1.03 eV for N), so, of the growths that its competing phases allow, the one that needs the least of those gases is taken, whether or not it is the best. These energies put the crystal 166 meV per atom above its competing phases of other formulas, so it is taken as level with them, which narrows the chemical potentials' range or fixes them.", "These further numbers aren't settled. With a calculated band mass of 20 free-electron masses, a hydrogen-like model would bind the hole at a charge of 0 by roughly 12 eV, though it doesn't hold for so tight an orbit.", "These numbers aren't settled, and are only for information. With the Fermi level at the valence-band top, the formation energy came out at 1.66 eV or less at a charge of 0. A bound isn't a run's energy, but that of the next charge with a weakly bound carrier added.", "With the Fermi level less than 0.57 eV below the conduction-band bottom its energy is below zero, so it would form until it had pushed the Fermi level back. No growth is in equilibrium with so unstable a crystal. Its own atoms' chemical potentials are on average 0.17 eV higher than those that are used, and one element's may be many times that, which would shift the formation energies, but not the levels.", "HSE06 often makes so wide a gap too narrow, by a few tenths of an eV or, in the widest, by over 2 eV, so levels may lie further from one edge or both than is given, and one just inside the true gap may be missed. The edges' error also passes into the formation energies of charged states, and of those with a shallow or localised carrier.", "The remaining notes are on the crystal's structure and ground state.", "Its volume ends 5% smaller than in the measured structure from which it began. The calculation leaves out thermal and zero-point expansion."], "on_the_method": {"known_error": "This sort of defect wasn't checked systematically, but donors' levels deeper than 0.1 eV were 0.4 eV from measured ones on average, and anion vacancies' 0.6 eV; formation energies were 0.5 eV off for Schottky and Frenkel pairs, nearly all in halides, and a like calculation of neutral oxygen vacancies was 0.8 eV off."}}, "run_times": {"this_property": ["Our DFT code, r²SCAN single point (58 atoms, 16 k-points): 22 s on 4 vCPUs (AMD EPYC).", "Our DFT code, r²SCAN single point (58 atoms, 64 k-points): 21 s on 16 vCPUs (AMD EPYC).", "Our DFT code, r²SCAN single point with band energies, 2 runs (58 atoms, 16 k-points): 21 s (bands at 23 k-points) and 37 s (bands at 47 k-points) on 16 vCPUs (AMD EPYC).", "Our DFT code, HSE06 single point with band energies (58 atoms, 36 k-points, bands at 3 k-points): 4.4 min on 32 vCPUs (Intel Xeon).", "Our DFT code, r²SCAN single point with band energies (58 atoms, 36 k-points, bands at 4 k-points): 17 s on 16 vCPUs (Intel Xeon).", "Our DFT code, r²SCAN DFPT Γ-point phonons, permittivity and Born charges with their ground state (58 atoms, 32 k-points, further k-points of its own for the field's response): 3.2 min on 16 vCPUs (Intel Xeon).", "pydefect, finite-size charge corrections, 10 runs: 2 to 3 s each on 4 vCPUs, summing to 25 s.", "Its runs, timed or not, include those on the perfect crystal, and any on an element, but not those behind its hull of competing phases."]}}